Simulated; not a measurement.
{"formula": "Sr2Sn2N", "space_group": "P2_1/m", "property": "plasma frequency and Fermi velocity", "method": {"name": "r²SCAN+rVV10", "program": "The DFT code and BoltzTraP2 26.3.1", "known_error": "In our tests on 28 metals, its plasma frequencies missed the measured ones by 13% in the median and were mostly too high, most of all in the magnets Fe and FeSn, at 1.7 and 2.6 times the measured."}, "notes": ["BoltzTraP2 interpolated the bands from 574 irreducible k-points. The sums over the Fermi surface are at 300 K, without spin–orbit coupling. The plasma frequency is Drude's, unscreened. All electrons are taken to have one mean free path λ, which isn't calculated. Correlations that make electrons heavier are left out."], "structure": {"cell": {"a": 7.206, "b": 4.281, "c": 9.405, "beta": 110.14}, "sites": [["Sr", "2e", 0.1845, 0.25, 0.4611], ["Sr", "2e", 0.2199, 0.25, 0.8567], ["Sn", "2e", 0.5181, 0.25, 0.2918], ["Sn", "2e", 0.7323, 0.25, 0.8385], ["N", "2e", 0.8243, 0.25, 0.3375]], "relaxed_in": "r²SCAN+rVV10", "starting_structure": "a calculated one from the Alexandria database"}, "values": {"plasma_frequency_eV": 2.06, "rms_fermi_velocity_1e5_m_per_s": 3.79, "resistivity_times_mean_free_path_1e-16_ohm_m2": 49.8, "lowest_plasma_frequency_eV": 0.75, "highest_plasma_frequency_eV": 3.1, "resistivity_times_mean_free_path_along_best_axis_1e-16_ohm_m2": 23.8, "resistivity_times_mean_free_path_along_worst_axis_1e-16_ohm_m2": 215}, "ground_state": {"method": "r²SCAN+rVV10", "program": "dft", "energy_above_hull_meV_per_atom": 89, "magnetic_order": "none"}, "notes_on_the_results": {"notes": ["The plasma frequency is 3.10 eV along b, 1.61 at 5° from a and 0.75 at 5° from the normal to the ab plane, with a root mean square of 2.06. On their own k-mesh, these sums have 0.31 states per eV and atom at the Fermi level.", "The resistivity times λ is 23.8 × 10⁻¹⁶ Ω m² along b, 73.0 at 4° from a and 215 at 4° from the normal to the ab plane, with a harmonic mean of 49.8."]}, "run_times": {"this_property": ["r²SCAN+rVV10 single point with band energies, 5 runs (10 atoms, 168 k-points): from 12 s (bands at 80 k-points) to 22 s (bands at 574 k-points) on 16 vCPUs (AMD EPYC), summing to 84 s.", "BoltzTraP2, band interpolation and Boltzmann transport, 3 runs (10 atoms): from 2 s (3 bands, 80 irreducible k-points) to 4 s (4 bands, 574 irreducible k-points) on 4 vCPUs (AMD EPYC), summing to 8 s.", "Together these used 23 vCPU-minutes."]}}